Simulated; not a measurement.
{"material": "amorphous SiO₂/largely crystalline HfO₂ with an oxide layer of 75% Na and 25% Ti", "family": "dipole layers between amorphous silica and largely crystalline hafnia", "design": {"dopant": "Ti", "codopant": "Na", "share": 75}, "added_cations_1e14_per_cm2": {"Na": 5.44, "Ti": 1.81}, "method": "Learned potentials made this structure. NEP89 quenched the two films, and PET-MAD relaxed them, and then, with every mass set to 25 u, melted the middle of the stack at 5000 K, held it at 3200 K for 4.5 ps, cooled it to 1400 K in 9 ps and then to 100 K, and relaxed it. r²SCAN at 500 eV (PAW, Γ point, dipole correction) then relaxed it for up to 12 steps, towards 0.12 eV/Å. Atoms tagged 0 stayed where the potentials put them, and those tagged 2 moved as one body. The undoped stacks' and crystalline oxides' values were calculated beforehand in the DFT code, with the same PAW files. A threshold shift is the vacuum step of a blank, which is the same stack with a layer of HfO₂, less this stack's.", "check_against_measurements": "This method missed its check: for six elements, differences between mean shifts were 0.32 V off, where 0.25 was allowed and predicting no change gives 0.44. That supports a large change's direction, and not its size. The other quantities are unchecked. No measured shift was compared for Na. Measured with Ti alone, in other stacks: about +0.25 V for 1 nm of its oxide (Maeng et al., Applied Physics Letters 96, 082905, 2010).", "limits": "There is no silicon channel, gate metal or fixed charge, and the layer was put at the interface by hand. The potentials have no explicit long-range electrostatics. PET-MAD's energies favour large dipoles more than r²SCAN's do, so it probably exaggerates differences between layers. The slab's free faces can set its gap. The melt's height is fixed by an assumed volume for each oxide, which the added thickness mostly repeats.", "note": "This is one small glass. Its step scatters from glass to glass by 0.6 to 1.2 V, depending on the layer, so only the mean of many is a prediction. A state's shares are as the DFT code divides it among the atoms, and another division would give other shares.", "zero_of_the_shifts": "The blank only adds HfO₂ to HfO₂, which should shift nothing, yet its vacuum step lies 0.26 ± 0.05 V from that of the stack with no layer, for an unknown cause. So the zero of these shifts is unsure by about that much, and those from the blank were mostly more negative than the measured ones.", "threshold_shift_of_all_cells_V": {"mean": -1.309, "standard_error": 0.075, "cells": 128, "mean_from_the_stack_with_no_layer": -1.045}, "r2SCAN": {"vacuum_step_hafnia_less_silica_eV": -0.1, "slab_gap_eV": 3.232, "highest_filled_state_shares": {"Si": 0.0, "O": 0.96, "Hf": 0.04, "Na": 0.0, "Ti": 0.0}, "lowest_empty_state_shares": {"Si": 0.01, "O": 0.21, "Hf": 0.01, "Na": 0.0, "Ti": 0.76}, "threshold_shift_V": -1.922, "largest_force_left_eV_per_angstrom": 0.103, "dopants": {"Na": {"effective_coordination_number": 4.22, "oxygen_bond_angstrom": 2.362, "share_of_its_oxygens_on_Si": 0.52, "share_of_its_oxygens_on_Hf": 0.72}, "Ti": {"effective_coordination_number": 4.69, "oxygen_bond_angstrom": 1.897, "share_of_its_oxygens_on_Si": 0.5, "share_of_its_oxygens_on_Hf": 0.6}}, "Si_O_Si_bridges": 41, "oxygens_on_one_Si": 14, "O_O_bonds": 0}, "structure_from_the_learned_potentials": {"cell_angstrom": [10.5, 10.5, 28.0], "elements": "Si O Si O Si O Si Si O O O Si O Si O O O Si O O O O Si O Si O O O O Si O O O O O O Si Si Si Si Si O O O O O Si O O O O O O O O O Si O O O Si Si O O O Si O Si O O Si Si O O Hf Hf O O Hf O Hf O O O O Hf Hf O Hf O Hf O O Hf O O O O O Hf O Hf O O O O Hf O O O O Hf O O Hf O O Hf Hf O O Hf O Hf Hf O Hf O O O Hf O O O Hf O O O O O O Hf Hf O Na O Na Na Na O O Na O O O Ti O Na Ti", "tags": "010100001111110111111101100110010010111010000111100000100001010011010010121221122121122112221112211121211111221211112211122212121221221222121222111111111111111", "positions_angstrom": [[3.743, 9.258, 7.137], [4.998, 3.515, 10.823], [0.996, 9.025, 6.296], [3.781, 1.246, 10.506], [5.669, 6.847, 7.303], [3.729, 0.395, 7.351], [1.188, 6.043, 5.976], [9.689, 3.949, 5.745], [10.201, 7.342, 12.23], [4.621, 2.898, 13.447], [0.348, 2.576, 11.462], [8.679, 0.318, 8.865], [1.423, 7.517, 10.253], [1.082, 3.88, 10.812], [6.398, 7.084, 8.728], [6.533, 4.475, 12.573], [4.431, 0.055, 14.307], [7.06, 5.329, 13.837], [0.029, 4.412, 9.724], [8.352, 9.134, 8.661], [4.04, 5.341, 12.568], [2.509, 1.427, 15.547], [3.985, 4.706, 6.098], [9.613, 0.794, 12.91], [3.347, 0.022, 15.48], [5.349, 4.508, 5.172], [6.988, 3.467, 7.006], [9.24, 0.502, 10.356], [2.287, 0.149, 12.579], [10.188, 5.199, 8.411], [9.614, 4.097, 7.372], [9.508, 9.592, 14.935], [8.946, 6.193, 8.695], [3.477, 3.138, 6.336], [1.286, 5.219, 11.746], [4.702, 2.614, 8.418], [4.97, 4.069, 12.379], [8.594, 7.627, 12.234], [3.927, 2.721, 9.896], [4.295, 1.884, 7.033], [9.412, 1.682, 11.527], [2.595, 9.152, 5.988], [4.532, 5.652, 7.348], [8.241, 4.316, 5.04], [0.747, 9.041, 7.907], [2.478, 3.463, 10.041], [1.206, 6.876, 11.785], [8.018, 7.484, 10.73], [2.284, 7.394, 12.929], [8.18, 1.117, 6.001], [0.695, 7.567, 5.629], [9.844, 1.242, 8.011], [0.072, 10.287, 5.808], [0.232, 5.026, 5.159], [1.76, 10.125, 10.045], [2.716, 5.594, 5.573], [6.854, 4.629, 5.854], [5.634, 1.477, 6.221], [7.288, 1.22, 8.412], [8.087, 2.506, 11.517], [9.772, 1.103, 6.359], [8.653, 10.257, 13.759], [5.046, 8.304, 6.801], [3.22, 8.6, 8.53], [7.938, 4.614, 14.98], [7.976, 7.53, 9.129], [6.85, 6.189, 6.364], [1.738, 8.749, 9.204], [0.929, 5.877, 7.587], [10.278, 2.436, 5.561], [2.909, 0.027, 11.115], [7.044, 1.832, 6.916], [7.852, 7.422, 16.275], [3.156, 3.08, 20.948], [7.129, 5.657, 16.667], [1.907, 6.572, 22.534], [6.011, 4.827, 22.958], [9.968, 4.642, 19.465], [3.342, 10.138, 18.87], [0.761, 4.823, 22.96], [1.908, 3.074, 22.534], [4.657, 1.224, 19.303], [8.406, 3.074, 20.948], [7.138, 1.858, 18.391], [7.456, 0.649, 14.406], [9.819, 8.322, 21.43], [7.158, 3.075, 22.534], [5.747, 5.695, 14.809], [0.4, 1.293, 17.73], [0.763, 8.323, 22.954], [4.57, 8.326, 21.43], [5.685, 10.076, 21.144], [0.307, 7.235, 16.512], [5.424, 2.969, 18.429], [1.92, 5.571, 18.545], [0.763, 1.325, 22.957], [8.405, 6.578, 20.947], [9.712, 1.533, 19.248], [0.526, 9.916, 17.012], [9.193, 8.762, 16.819], [3.204, 4.828, 22.906], [3.867, 2.918, 15.356], [0.433, 6.571, 21.144], [9.128, 2.236, 16.704], [3.935, 10.107, 16.921], [2.031, 1.229, 18.853], [2.327, 3.588, 18.888], [9.603, 8.011, 18.784], [0.436, 3.075, 21.144], [3.154, 10.074, 20.946], [4.547, 8.447, 19.303], [9.82, 4.823, 21.431], [7.645, 10.032, 17.09], [5.702, 2.519, 16.314], [7.397, 1.331, 16.344], [3.131, 7.054, 16.321], [8.455, 1.328, 22.906], [1.906, 10.073, 22.531], [10.452, 6.266, 18.383], [3.606, 3.145, 17.457], [4.296, 4.684, 19.296], [9.82, 1.325, 21.43], [6.012, 1.325, 22.959], [7.156, 6.576, 22.533], [3.727, 6.241, 14.319], [3.205, 8.325, 22.904], [3.785, 6.69, 18.459], [3.204, 1.326, 22.899], [6.932, 4.339, 18.3], [8.452, 4.826, 22.902], [4.57, 4.826, 21.431], [2.918, 4.549, 15.083], [8.455, 8.325, 22.906], [8.404, 10.076, 20.949], [8.704, 3.323, 18.574], [5.684, 3.075, 21.145], [3.155, 6.575, 20.947], [6.013, 8.328, 22.957], [2.219, 8.362, 18.371], [0.431, 10.074, 21.144], [5.457, 6.475, 17.46], [4.572, 1.325, 21.428], [7.158, 10.075, 22.535], [5.684, 6.577, 21.143], [0.859, 0.416, 14.175], [8.164, 9.113, 12.718], [5.783, 8.527, 15.992], [7.188, 3.668, 9.909], [6.97, 10.172, 19.238], [4.658, 7.994, 13.984], [7.869, 6.577, 13.207], [10.189, 4.243, 15.597], [9.089, 5.178, 17.324], [2.312, 9.328, 15.004], [3.996, 9.323, 11.44], [1.784, 8.294, 16.59], [0.847, 3.241, 17.587], [6.232, 1.395, 12.634], [3.502, 9.104, 13.195]]}, "structure_after_r2SCAN": {"cell_angstrom": [10.5, 10.5, 28.0], "elements": "Si O Si O Si O Si Si O O O Si O Si O O O Si O O O O Si O Si O O O O Si O O O O O O Si Si Si Si Si O O O O O Si O O O O O O O O O Si O O O Si Si O O O Si O Si O O Si Si O O Hf Hf O O Hf O Hf O O O O Hf Hf O Hf O Hf O O Hf O O O O O Hf O Hf O O O O Hf O O O O Hf O O Hf O O Hf Hf O O Hf O Hf Hf O Hf O O O Hf O O O Hf O O O O O O Hf Hf O Na O Na Na Na O O Na O O O Ti O Na Ti", "tags": "010100001111110111111101100110010010111010000111100000100001010011010010121221122121122112221112211121211111221211112211122212121221221222121222111111111111111", "positions_angstrom": [[3.743, 9.258, 7.137], [5.138, 3.568, 10.752], [0.996, 9.025, 6.296], [3.757, 1.376, 10.534], [5.669, 6.847, 7.303], [3.729, 0.395, 7.351], [1.188, 6.043, 5.976], [9.689, 3.949, 5.745], [10.267, 7.416, 12.222], [4.927, 2.998, 13.393], [0.506, 2.616, 11.404], [8.676, 0.347, 8.881], [1.448, 7.573, 10.248], [1.175, 3.963, 10.791], [6.398, 7.084, 8.728], [6.694, 4.695, 12.39], [4.754, 0.071, 14.011], [7.183, 5.434, 13.748], [0.063, 4.448, 9.731], [8.355, 9.153, 8.682], [4.141, 5.368, 12.453], [2.946, 1.541, 15.357], [3.985, 4.706, 6.098], [9.859, 0.843, 12.859], [3.776, 0.137, 15.282], [5.349, 4.508, 5.172], [6.988, 3.467, 7.006], [9.272, 0.568, 10.35], [2.38, 0.114, 12.537], [10.188, 5.199, 8.411], [9.614, 4.097, 7.372], [9.728, 9.537, 14.742], [8.946, 6.193, 8.695], [3.477, 3.138, 6.336], [1.329, 5.293, 11.738], [4.702, 2.614, 8.418], [5.15, 4.158, 12.288], [8.668, 7.734, 12.201], [3.992, 2.817, 9.89], [4.295, 1.884, 7.033], [9.562, 1.744, 11.513], [2.595, 9.152, 5.988], [4.532, 5.652, 7.348], [8.241, 4.316, 5.04], [0.747, 9.041, 7.907], [2.579, 3.631, 10.006], [1.269, 6.948, 11.782], [8.06, 7.471, 10.724], [2.387, 7.451, 12.88], [8.18, 1.117, 6.001], [0.695, 7.567, 5.629], [9.844, 1.242, 8.011], [0.072, 10.287, 5.808], [0.232, 5.026, 5.159], [1.786, 10.197, 9.988], [2.716, 5.594, 5.573], [6.854, 4.629, 5.854], [5.634, 1.477, 6.221], [7.288, 1.22, 8.412], [8.257, 2.594, 11.584], [9.772, 1.103, 6.359], [8.86, 10.317, 13.658], [5.046, 8.304, 6.801], [3.22, 8.6, 8.53], [8.125, 4.706, 14.829], [7.98, 7.544, 9.129], [6.85, 6.189, 6.364], [1.75, 8.792, 9.2], [0.929, 5.877, 7.587], [10.278, 2.436, 5.561], [2.948, 0.088, 11.053], [7.044, 1.832, 6.916], [8.145, 7.507, 16.215], [3.574, 3.224, 20.773], [7.452, 5.732, 16.568], [2.326, 6.715, 22.36], [6.429, 4.97, 22.784], [10.405, 4.752, 19.292], [3.791, 10.293, 18.683], [1.179, 4.966, 22.786], [2.326, 3.218, 22.36], [5.067, 1.362, 19.131], [8.824, 3.217, 20.774], [7.515, 2.014, 18.261], [7.702, 0.722, 14.342], [10.238, 8.466, 21.256], [7.576, 3.218, 22.36], [5.851, 5.68, 14.711], [0.77, 1.397, 17.572], [1.181, 8.466, 22.78], [4.988, 8.47, 21.255], [6.103, 10.219, 20.97], [0.642, 7.343, 16.347], [5.789, 3.136, 18.311], [2.275, 5.717, 18.376], [1.181, 1.468, 22.783], [8.823, 6.721, 20.773], [10.099, 1.653, 19.087], [0.83, 10.054, 16.748], [9.498, 8.859, 16.681], [3.622, 4.971, 22.732], [4.173, 3.119, 15.303], [0.852, 6.714, 20.97], [9.49, 2.336, 16.522], [4.442, 10.287, 16.71], [2.408, 1.299, 18.661], [2.64, 3.744, 18.77], [9.989, 8.131, 18.615], [0.854, 3.218, 20.969], [3.572, 10.217, 20.772], [4.935, 8.583, 19.122], [10.238, 4.966, 21.257], [8.029, 10.178, 16.976], [6.062, 2.722, 16.215], [7.734, 1.481, 16.248], [3.444, 7.159, 16.171], [8.873, 1.471, 22.731], [2.325, 10.216, 22.357], [10.8, 6.374, 18.192], [3.935, 3.289, 17.363], [4.658, 4.843, 19.142], [10.239, 1.468, 21.256], [6.43, 1.468, 22.785], [7.574, 6.719, 22.359], [3.858, 6.31, 14.201], [3.623, 8.468, 22.73], [4.135, 6.824, 18.33], [3.622, 1.47, 22.725], [7.322, 4.488, 18.234], [8.87, 4.969, 22.728], [4.988, 4.969, 21.256], [3.047, 4.628, 14.968], [8.874, 8.469, 22.732], [8.822, 10.22, 20.774], [9.102, 3.45, 18.432], [6.102, 3.218, 20.971], [3.573, 6.718, 20.773], [6.431, 8.471, 22.782], [2.601, 8.566, 18.182], [0.85, 10.217, 20.97], [5.764, 6.548, 17.308], [4.99, 1.468, 21.254], [7.576, 10.218, 22.361], [6.102, 6.72, 20.968], [1.075, 0.4, 14.231], [8.275, 9.261, 12.568], [6.08, 8.572, 15.804], [7.438, 4.083, 10.225], [7.377, 10.34, 19.093], [4.876, 7.991, 13.752], [7.922, 6.776, 13.239], [10.462, 4.279, 15.377], [9.442, 5.255, 17.151], [2.706, 9.442, 14.9], [4.084, 9.404, 11.255], [2.108, 8.421, 16.44], [1.194, 3.347, 17.441], [6.304, 1.296, 12.617], [3.729, 9.15, 13.037]]}, "run_times": ["melt and quench of 2 cells with the learned potential PET-MAD, 64 runs (159 atoms): 2,550 to 6,234 s each on 4 vCPUs (AMD EPYC, Intel Xeon).", "r²SCAN relaxation, 128 runs (159 atoms): 99 to 938 s each on 16 vCPUs (AMD EPYC, Intel Xeon).", "HSE06 single point, 4 runs (159 atoms): 542 to 815 s each on 16 vCPUs (AMD EPYC, Intel Xeon)."]}